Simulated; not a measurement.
{"formula": "MgZnV2O6", "space_group": "Cm", "property": "magnetic ground state among collinear orders", "method": {"name": "r²SCAN+U (U = 1 eV on V)", "program": "dft", "known_error": "On oxides and halides with a U in our tests, it told rightly whether a magnet has a net moment or is an antiferromagnet in 158 of 184, missed measured ordered moments by 0.3 μB on average, and gave an order to 10 of 11 that really have none. Its competing phases and elements may have used any of our builds. Put on one zero, their energies agreed within 0.13 meV per atom in nine of ten, but about one magnetic run in fifty ended in another state."}, "notes": ["The moments are spins alone, and a site's is that within a sphere whose radius is about 0.4 of its atom's shortest bond.", "A label such as V1 counts that element's sites, in the structure's order.", "A U can give moments to a compound with one d electron that really has none, as it does the metal SrVO₃, and VO₂, whose ions really pair."], "caution": "Some of these results are doubtful; see the notes after them.", "structure": {"cell": {"a": 10.297, "b": 3.754, "c": 6.925, "beta": 78.47}, "sites": [["Mg", "2a", 0, 0, 0], ["Zn", "2a", 0.2764, 0, 0.2354], ["V", "2a", 0.347, 0, 0.7743], ["V", "2a", 0.9417, 0, 0.4388], ["O", "2a", 0.0836, 0, 0.2645], ["O", "2a", 0.1847, 0, 0.8449], ["O", "2a", 0.4297, 0, 0.9944], ["O", "2a", 0.4027, 0, 0.4931], ["O", "2a", 0.8164, 0, 0.2846], ["O", "2a", 0.9097, 0, 0.7279]], "relaxed_in": "r²SCAN+U (U = 1 eV on V)", "starting_structure": "a calculated one from the Materials Project"}, "values": {"magnetic_order": "ferromagnetic", "kind_of_order_is_decided_in_this_method": false, "net_moment_μB_per_formula_unit": 2.0, "magnetisation_T": 0.18, "site_moments_μB": {"V1": 0.71, "V2": 0.75, "O1": -0.06, "O2": -0.07}, "list_of_orders": [{"order": "parallel spins", "energy_meV_per_magnetic_atom": 0}, {"order": "spins opposed in none of the V1–V2 pairs at 2.99 Å, none of the V1–V1 pairs at 3.75 Å, none of the V2–V2 pairs at 3.75 Å, none of the V1–V2 pairs at 5.17 Å, all at 5.24 Å and all at 5.56 Å", "energy_meV_per_magnetic_atom": 0.3}, {"order": "spins opposed in none of the V1–V2 pairs at 2.99 Å, none of the V1–V1 pairs at 3.75 Å, none of the V2–V2 pairs at 3.75 Å, all of the V1–V2 pairs at 5.17 Å, none at 5.24 Å and all at 5.56 Å", "energy_meV_per_magnetic_atom": 1.0}, {"order": "spins opposed in half of the V1–V2 pairs at 2.99 Å, all of the V1–V1 pairs at 3.75 Å, all of the V2–V2 pairs at 3.75 Å, none of the V1–V2 pairs at 5.17 Å, half at 5.24 Å and all at 5.56 Å", "energy_meV_per_magnetic_atom": 1.2}]}, "ground_state": {"method": "r²SCAN+U", "program": "dft", "energy_above_hull_meV_per_atom": 59}, "notes_on_the_results": {"notes": ["By their coarse meshes of k-points, the list's energies can be several meV off.", "The crystal's relaxation moved far from the starting structure.", "Learned potentials relaxed some other structures of this formula and put them higher, and DFT didn't calculate them, so one may still be lower.", "The magnetic order is undecided, since the lowest states are too close to rank with confidence. The values are for one of them. The pairs that O bridges at over 140° are V–O–V at 3.75 Å (141 to 151°).", "This is the lowest state found from 20 collinear starts. The list's distances and energies, per V, are from rougher runs with fewer k-points, on the structure relaxed from parallel spins. In the rougher runs, an opposed order at +1.2 meV per V has a gap in r²SCAN+U that is 0.38 eV wider than parallel spins'. The list leaves out further states, from +1.2 up.", "The electrons with a U may settle in several states, and this is the lowest that a search found in this cell."]}}